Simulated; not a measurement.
{"fragment": "Ni(PF3)", "formula": "NiPF3", "face": "Ni₂Al₃(10-11)", "about": "Part of a network of reactions for the thermal atomic layer deposition of Ni2Al3 on itself. The slab was cut from the crystal at rev-vdW-DF2's lattice (a = 4.023, c = 4.895 Å), and is 8.5 Å thick, with its lowest 56% of atoms held and Al outermost. In rev-vdW-DF2 it had the lowest surface energy of 27 endings of 9 low-index faces that aren't polar, each in its smallest cell, at chemical potentials midway between those of the film's equilibria with its two neighbouring solids. In rev-vdW-DF2's tests of this slab with Cl, CO and an adatom, a finer k-mesh than the energies' moved an energy of adsorption by up to 0.01 eV (0.9%), a wider cell (where the site was the same) by 0.01 eV (0.9%), and more held layers by 0.04 eV (2.9%), where the percentages are of those energies' mean size.", "method": "Plane-wave PAW DFT. rev-vdW-DF2 made the structures and vibrations, from starts that learned potentials proposed, and r²SCAN+rVV10, optB88-vdW and RPBE are single points on those structures. optB88-vdW is close kin to rev-vdW-DF2, so their agreement shows little, and RPBE has no dispersion, so it binds large fragments too weakly. A star marks what is adsorbed. Each fragment is alone in its cell on a clean face, where a film that grows is crowded and rough. Energies are electronic, with no zero-point energy unless they say so. The slab is Al60Ni30, with its lowest 50 atoms held, in a cell of 1.21 nm² by 25 Å, with a dipole correction. Its k-mesh is 2×2 shifted for structures and 3×3 for energies, which are extrapolated from a Gaussian smearing of 0.2 eV. Each energy had a search for lower electronic states. rev-vdW-DF2's also tested for a magnet, and the other methods have spin only where it found one. Free molecules and solids were relaxed in rev-vdW-DF2 too, in cells and meshes of their own, and each method has one cutoff for them and the slab. Atoms count as bonded within 1.22 times the sum of their covalent radii plus 0.1 Å, and hollows of different stacking aren't told apart. Wavenumbers are with the slab held still, so by the reduced mass the stretch of a bond to one of its atoms is too low, by up to about half where that atom is much the lighter.", "search": "The learned potential PET-MAD relaxed 112 starts, which were made by docking it at random sites. It then tried 96 changes to the lowest. Another learned potential relaxed 144 more starts. DFT relaxed 5 of the proposed structures.", "known_errors": ["Against 9 binding energies of H, O and small molecules on Ru, Rh and Ir, derived from measurements, the mean absolute error was 0.33 eV (29% of the mean size) in rev-vdW-DF2, 0.49 (43%) in r²SCAN+rVV10, 0.33 (29%) in optB88-vdW and 0.29 (25%) in RPBE. In rev-vdW-DF2, all of them were too strong. RPBE's error is mostly that of NH₃ and two alkanes, which it binds too weakly or not at all. In rev-vdW-DF2, 7 differences between them of over 0.2 eV (0.61 on average) were 25% off, and 100% had the right sign. So rev-vdW-DF2 missed our pass mark (0.2 eV and 25%, with differences under 50% off and 85% right in sign). Trends between faces are barely tested. No measured case had a halogen, a precursor or a large ligand, or was on Mo or a compound.", "In all 26 whole reactions that were checked against tabulated enthalpies (of metal halides, carbonyls and RuO₄), all four methods put the way from the gaseous precursor to the film too far uphill, by a mean 1.6 to 1.9 eV a molecule (47% to 57% of the mean size). Their spread doesn't show this error, and how it's shared among the steps is unknown.", "A random 75 early fragments were searched again, about three times as hard and from another seed. In rev-vdW-DF2 that found a state over 0.1 eV lower (3% of a mean formation energy) in 6 of them, by at most 0.8 eV. The larger ones among them had had about 50 to 65 starts on PET-MAD, where later ones have 112."], "first_starts_that_became_something_else_on_PET-MAD": {"Ni(PF2)* + F*": 44, "Ni(PF)* + 2 F*": 14, "NiP* + 3 F*": 4, "NiPF2* + F*": 1, "others": 3}, "formation_energy_eV": {"reaction": "Ni(solid) + 3 HF(g) + PH3(g) → Ni(PF3)* + 3 H2(g)", "rev-vdW-DF2": -3.11, "r²SCAN+rVV10": -3.24, "optB88-vdW": -3.3, "RPBE": -2.42, "range": "0.88 eV, 29% of their mean size (0.19 eV without RPBE)", "signs": "agree"}, "in_rev-vdW-DF2": {"bonded": "Ni to 4 Al and 1 Ni", "bonds_to_the_slab_Å": {"Ni1–Al(s)": [2.31, 2.31, 2.34, 2.36], "Ni1–Ni(s)": [2.52]}, "own_bonds_Å": {"Ni1–P3": 2.03, "F2–P3": 1.59, "P3–F4": 1.59, "P3–F5": 1.59}, "bader_charge_e": -1.96, "bader_charges_e": {"Ni1": -1.85, "F2": -0.8, "P3": 2.29, "F4": -0.81, "F5": -0.81}, "work_function_eV": {"clean": 3.87, "with_it": 4.58}, "d_band_centre_of_the_bonded_atoms_when_clean_eV": -2.16, "largest_move_of_a_slab_atom_Å": 0.23, "wavenumbers_cm-1": "18 25 27 114 151 163 220 239 335 342 344 504 791 796 811", "structure_Å": "Ni1 0.00 0.00 1.18; F2 0.19 0.47 4.26; P3 -0.34 -0.50 3.12; F4 0.23 -1.85 3.73; F5 -1.82 -0.66 3.67; Ni(s) 0.00 -0.01 -1.35; Al(s) 1.07 1.78 0.07; Al(s) -1.06 -1.78 0.10; Al(s) -1.68 1.22 0.16; Al(s) 1.87 -0.91 0.17"}, "run_times": ["a search for a fragment's poses with the learned potential PET-MAD (95 atoms): 1,082 s on 16 vCPUs (Intel Xeon).", "relaxations with a learned potential, and not DFT (95 atoms): 23 s on one shared H100.", "rev-vdW-DF2 relaxation of a slab, 6 runs (90 to 95 atoms): 31 to 436 s each on 16 vCPUs (AMD EPYC, Intel Xeon).", "rev-vdW-DF2 single point on a slab, with a search for lower electronic states, 3 runs (90 to 95 atoms): 43 to 887 s each on 16 vCPUs (Intel Xeon).", "r²SCAN+rVV10 single point on a slab, with a search for lower electronic states, 2 runs (90 to 95 atoms): 135 to 293 s each on 16 vCPUs (AMD EPYC, Intel Xeon).", "optB88-vdW single point on a slab, with a search for lower electronic states, 2 runs (90 to 95 atoms): 32 to 102 s each on 16 vCPUs (AMD EPYC, Intel Xeon).", "RPBE single point on a slab, with a search for lower electronic states, 2 runs (90 to 95 atoms): 42 to 130 s each on 16 vCPUs (AMD EPYC, Intel Xeon).", "rev-vdW-DF2 force constants of an adsorbate by finite differences in the DFT code (95 atoms): 731 s on 16 vCPUs (Intel Xeon)."]}